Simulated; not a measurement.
{"formula": "Ti2CoNi", "space_group": "P4/mmm", "property": "electric field gradients and quadrupole couplings", "method": {"name": "r²SCAN", "program": "our DFT code", "known_error": "In our tests on 74 crystals, none a known magnet or with a U, 83 quadrupole couplings lay typically 10% from the measured ones, but small ones can be far off, and in four salts with nearly degenerate d orbitals Fe's Mössbauer splittings were mostly 1.6 to 3 times too large."}, "notes": ["The gradients are for atoms at rest. Vzz is the tensor's principal value of largest size. A coupling is the size of eQVzz/h, for the isotope's tabulated quadrupole moment Q (Stone, IAEA, INDC(NDS)-0833, 2021).", "The gradient at Ni is less sure than the known error says. In our repeats of gradients over 0.3 × 10²¹ V/m² that passed our other checks, our DFT code's and VASP's sizes differed by over a quarter at 17 of 48 sites of Ni and 12 of 44 of Ir, against 4% of all others.", "The gradients are those of the magnetic state, whose order, uneven filling of the orbitals or slight distortion can give a site a gradient or an asymmetry that the structure's symmetry forbids. Where it makes a site's atoms differ, the largest is given. An NQR line leaves out the hyperfine field of that order, which would split it.", "The remaining notes are on the crystal's structure and ground state.", "r²SCAN puts the magnetic metals Cr, Fe and Co too low in energy beside many of their compounds, so one that has been made can seem unstable, most of all where that element is among its competing phases.", "r²SCAN can give a metal moments that are too large, or that the real one lacks, and can choose the wrong order."], "caution": "Some of these results are doubtful; see the notes after them.", "structure": {"cell": {"a": 2.985, "c": 5.997}, "sites": [["Ti", "2g", 0, 0, 0.2487], ["Co", "1c", 0.5, 0.5, 0], ["Ni", "1d", 0.5, 0.5, 0.5]], "relaxed_in": "r²SCAN", "starting_structure": "a calculated one from the Materials Project"}, "values": {"sites": {"Ti": {"Vzz_1e21_V_per_m2": 0.11, "asymmetry": 0.0, "isotope": "49Ti", "quadrupole_coupling_size_MHz": 0.636, "highest_NQR_line_MHz": 0.136}, "Co": {"Vzz_1e21_V_per_m2": 0.11, "asymmetry": 0.0, "Vzz_axis": "along c", "isotope": "59Co", "quadrupole_coupling_size_MHz": 1.09, "highest_NQR_line_MHz": 0.233}, "Ni": {"Vzz_1e21_V_per_m2": -0.74, "asymmetry": 0.0, "isotope": "61Ni", "quadrupole_coupling_size_MHz": 2.89, "highest_NQR_line_MHz": 1.44}}}, "ground_state": {"method": "r²SCAN", "program": "our DFT code", "energy_above_hull_meV_per_atom": 39, "magnetic_order": "antiferromagnetic"}, "notes_on_the_results": {"notes": ["By Löwdin's projections, Co's d orbitals hold 7.78 electrons, and dxy + dx²−y² − (dxz + dyz)/2 − dz² is −0.04, with z along the axis of Vzz. These counts move charge from anions to cations, so they compare only between sites with like neighbours, and to about 0.03 electron. A positive imbalance makes Vzz more positive, but uneven p orbitals, which aren't counted, often outweigh it.", "At Ti and Ni, a coarser mesh of k-points may change the gradient by up to a quarter, or by 0.04 × 10²¹ V/m² where it is small.", "The remaining notes are on the crystal's structure and ground state.", "Against the structure on which the magnetic orders were first compared, the lowest one's relaxation strains the crystal by up to 1.8%."]}, "run_times": {"this_property": ["Our DFT code, r²SCAN single point with electric field gradients, 2 runs (8 atoms, spin-polarised): 30 s (1,734 k-points) and 43 s (3,610 k-points) on 16 vCPUs (AMD EPYC).", "Our DFT code, r²SCAN single point (8 atoms, 864 k-points, spin-polarised): 46 s on 4 vCPUs (AMD EPYC).", "Together these used 23 vCPU-minutes."]}}